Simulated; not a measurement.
{"formula": "Nb2C", "space_group": "P-31m", "property": "optical response and colour of a metal", "method": {"name": "r²SCAN", "program": "dft", "known_error": "In our tests on 21 metals, its reflectance near 633 nm missed the measured one by 4 percentage points in the median, but by 19 to 28 in copper, TiN and AuAl₂, and in an earlier test by 38 in VN."}, "notes": ["The spectrum is that of independent particles, without local fields or spin–orbit coupling. The free electrons' damping isn't calculated, but taken as 0.1 eV. The transitions between bands are smeared by 0.1 eV, and their lifetimes, which would smooth peaks and dips, are left out.", "A reflectance is a flat surface's at normal incidence, and the colour is that of its mirror reflection in daylight. They and ε are means over polarisations. The film is free-standing and has that mean ε, and the sunlight is AM1.5G. The sphere is far smaller than the wavelength, and a value for a range is a mean over photon energy.", "The lowest plasmon is taken as the first energy at which ε₁ rises through zero with an ε₂ under 2, or under 5 if that zero is sharp. The strongest peak of energy loss can lie far higher. Over 8 eV ε₁ often grazes zero, so the plasmon can be many eV wide, and another zero could have counted. Its energy hasn't been tested against measurement."], "caution": "The crystal's structure or ground state is in some doubt; see the notes after the results.", "structure": {"cell": {"a": 5.431, "c": 4.948}, "sites": [["Nb", "6k", 0.3376, 0, 0.2491], ["C", "1a", 0, 0, 0], ["C", "2d", "1/3", "2/3", 0.5]], "relaxed_in": "r²SCAN", "starting_structure": "a calculated one from the Materials Cloud three-dimensional crystals database, as copied in the data set Massive Atomic Diversity"}, "values": {"unscreened_plasma_energy_of_free_electrons_eV": 3.2, "least_unscreened_plasma_energy_over_polarisations_eV": 2.99, "polarisation_of_plasmon_and_onset": "along c", "lowest_plasmon_eV": 21.8, "interband_onset_eV": null, "reflectance_percent": {"450 nm": 49, "550 nm": 53, "633 nm": 54, "650 nm": 53}, "permittivity_at_633_nm": {"ε1": 6.6, "ε2": 25}, "interband_ε2": {"0.5 eV": 63, "0.75 eV": 41, "1 eV": 30, "1.25 eV": 28, "1.5 eV": 25, "2 eV": 25, "3 eV": 16, "5 eV": 11}, "colour_CIELAB": {"L*": 78, "a*": -1, "b*": 4, "C*": 4}, "sunlight_absorbed_by_an_opaque_piece_percent": 45, "daylight_through_a_10_nm_film_percent": 19, "width_of_hyperbolic_range_eV": 0.0, "absorption_of_a_small_sphere_in_water_um2_per_um3": {"400 to 700 nm": 12, "700 to 1350 nm": 4.7}, "mean_interband_ε2_from_800_to_2500_nm": 35}, "ground_state": {"method": "r²SCAN", "program": "dft", "energy_above_hull_meV_per_atom": 21, "magnetic_order": "none"}, "notes_on_the_results": {"notes": ["The free electrons' plasma energy is 3.20 eV (3.0 across c and 3.6 along c). The plasmon is given for light polarised along c, where the crystal conducts best. That polarisation's ε₁ first rises through zero at 1.21 eV, but with an ε₂ of 27 that is too damped to count as a plasmon. The lowest zero that is sharp, or has little loss, is the plasmon at 21.80 eV.", "For light polarised along c, the ε₂ of the transitions between bands is already over 1 at 0.3 eV, the lowest energy that is looked at, so no onset is given. A clear window, in which it stays under 1 just above the plasmon, is looked for only where the plasmon lies under 5 eV.", "At 633 nm, depending on the polarisation, it reflects 55% across c and 52% along c, a contrast of 3 points.", "The absorption of a small sphere of it in water has no strong, clear peak between 0.5 and 5 eV, but rises to 45 μm² per μm³ by 5 eV. The sphere's plasmon needs ε₁ near −3.5 and a small ε₂.", "From 3.79 eV to 4.34 eV, ε₁ is negative for one polarisation and positive for another, and that is the widest of several such stretches. But to count as hyperbolic it has to be larger in size than ε₂ in both, and no such range is 0.05 eV wide. Within that stretch it comes nearest at 3.88 eV, where ε is 1.7 + 15i across c and −1.9 + 17i along c.", "The remaining notes are on the crystal's structure and ground state.", "The crystal lies 21 meV per atom above another structure of this formula, one from the Materials Project in space group Pnma."]}, "run_times": {"this_property": ["r²SCAN single point with independent-particle optics (9 atoms, 576 k-points, 70 empty bands): 37 min on 4 vCPUs (AMD EPYC)."]}}